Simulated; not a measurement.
{"formula": "ScZnAl2", "space_group": "Ama2", "property": "Bader charges", "method": {"name": "r²SCAN, with Bader's analysis of the density", "program": "our DFT code", "known_error": "In our tests on over 100 crystals, our DFT code's and VASP's mean charges of an element differed by 0.01 e in the median, and by about 0.3 e at most, in perchlorates, where our DFT code's match a calculation with all the electrons."}, "notes": ["Sites are numbered by element in the order of the structure's list, and are given only where an element's atoms differ by 0.05 e or more.", "A Bader charge is not an oxidation state: in a salt it's usually smaller, and in an alloy it also counts how the atoms share the space.", "Our own script averages the atoms' charges, and gives any maximum of the density on a bond between two like atoms of a non-metal or metalloid to those atoms.", "Electrons between the atoms, as in an electride, count as an atom's unless the density has a maximum there."], "caution": "The crystal's structure or ground state is in some doubt; see the notes after the results.", "structure": {"cell": {"a": 4.647, "b": 10.04, "c": 5.76}, "sites": [["Sc", "4b", 0.25, 0.166, 0], ["Zn", "4b", 0.25, 0.4192, 0.2404], ["Al", "4b", 0.25, 0.1571, 0.5011], ["Al", "4b", 0.25, 0.4193, 0.759]], "relaxed_in": "r²SCAN", "starting_structure": "a calculated one from the Open Quantum Materials Database"}, "values": {"mean_charges_e": {"Sc": 1.35, "Zn": -0.74, "Al": -0.3}, "charges_of_unlike_sites_e": {"Al1": -0.25, "Al2": -0.35}, "mean_basin_volumes_Å3": {"Sc": 11.6, "Zn": 18.9, "Al": 18.3}}, "ground_state": {"method": "r²SCAN", "program": "our DFT code", "energy_above_hull_meV_per_atom": 47, "magnetic_order": "none"}, "notes_on_the_results": {"notes": ["The remaining notes are on the crystal's structure and ground state.", "Another structure of this formula, one from Alexandria in space group P4/mmm, lies 44 meV per atom below the crystal."]}, "run_times": {"this_property": ["Our DFT code, r²SCAN single point with Bader charges (8 atoms, 720 k-points): 35 s on 4 vCPUs (Intel Xeon)."]}}